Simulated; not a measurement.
{"formula": "Al2IrO6", "space_group": "P4_2/mnm", "property": "Raman spectrum", "method": {"name": "harmonic modes at Γ, from force constants by displacements in r²SCAN", "program": "The DFT code, with our own scripts for the modes and their symmetries", "known_error": "In our tests on 8 metals, half of 23 measured Raman lines were met within 2.1%, but three were 13 to 15% off."}, "notes": ["Only a few kinds of bond are examined in naming a mode's motion, so it may also stretch others.", "The lines' areas aren't calculated.", "The magnetic order has less symmetry than the atoms, and the modes are averaged over its domains, so any splitting that it causes is left out.", "Scattering by magnons is left out.", "The k-points can move a metal's low modes far: in our tests a denser mesh raised one by half in one metal, and made a large imaginary one real in another.", "The values leave out spin–orbit coupling.", "The remaining notes are on the crystal's structure and ground state.", "Without a U, r²SCAN can turn an insulating oxide or halide with moments into a metal.", "The magnetic orders were compared without spin–orbit coupling, which is strong on Ir, and can change which is lowest.", "r²SCAN can give a metal moments that are too large, or that the real one lacks, and can choose the wrong order."], "caution": "Some of these results are doubtful; see the notes after them.", "structure": {"cell": {"a": 4.398, "c": 8.813}, "sites": [["Al", "4e", 0, 0, 0.332], ["Ir", "2a", 0, 0, 0], ["O", "4f", 0.3031, 0.3031, 0], ["O", "8j", 0.301, 0.301, 0.3299]], "relaxed_in": "r²SCAN", "starting_structure": "a calculated one from the Alexandria database"}, "values": {"lines_allowed_by_symmetry": 16, "strongest_line_cm-1": null, "strongest_line_percent_of_area": null, "strongest_line_efficiency_1e-9_per_cm_per_sr": null, "total_efficiency_1e-9_per_cm_per_sr": null, "lines": [{"frequency_cm-1": 165, "symmetry": "B1g", "kinetic_energy_and_motion": "O 100%"}, {"frequency_cm-1": 225, "symmetry": "Eg", "kinetic_energy_and_motion": "Al 65%, O 35%"}, {"frequency_cm-1": 363, "symmetry": "Eg", "kinetic_energy_and_motion": "O 64%, Al 36%"}, {"frequency_cm-1": 398, "symmetry": "Eg", "kinetic_energy_and_motion": "Al 68%, O 32%"}, {"frequency_cm-1": 405, "symmetry": "B2g", "kinetic_energy_and_motion": "Al 65%, O 35%"}, {"frequency_cm-1": 427, "symmetry": "B1g", "kinetic_energy_and_motion": "O 100%"}, {"frequency_cm-1": 434, "symmetry": "A1g", "kinetic_energy_and_motion": "Al 86%; stretches Al–O"}, {"frequency_cm-1": 490, "symmetry": "Eg", "kinetic_energy_and_motion": "O 93%; stretches Al–O"}, {"frequency_cm-1": 553, "symmetry": "Eg", "kinetic_energy_and_motion": "O 90%; stretches Al–O"}, {"frequency_cm-1": 586, "symmetry": "B2g", "kinetic_energy_and_motion": "O 67%, Al 33%; stretches Al–O"}, {"frequency_cm-1": 597, "symmetry": "A1g", "kinetic_energy_and_motion": "O 88%; stretches Al–O"}, {"frequency_cm-1": 629, "symmetry": "Eg", "kinetic_energy_and_motion": "O 85%, Al 15%; stretches Al–O"}, {"frequency_cm-1": 696, "symmetry": "B2g", "kinetic_energy_and_motion": "O 100%; stretches Al–O and Ir–O"}, {"frequency_cm-1": 699, "symmetry": "A1g", "kinetic_energy_and_motion": "O 99%; stretches Ir–O"}, {"frequency_cm-1": 810, "symmetry": "A1g", "kinetic_energy_and_motion": "O 100%; stretches Ir–O and Al–O"}, {"frequency_cm-1": 821, "symmetry": "B2g", "kinetic_energy_and_motion": "O 98%; stretches Ir–O and Al–O"}], "optical_modes_by_where_symmetry_allows_them": {"Raman": "4A1g + 2B1g + 4B2g + 6Eg", "infrared": "4A2u + 8Eu", "neither Raman nor infrared": "A1u + 2A2g + 5B1u + B2u"}}, "ground_state": {"method": "r²SCAN", "program": "dft", "energy_above_hull_meV_per_atom": 42, "magnetic_order": "antiferromagnetic"}, "notes_on_the_results": {"notes": ["In r²SCAN the crystal has no gap, so any laser would be in resonance.", "A separate calculation of its harmonic spectrum, by frozen waves, found no imaginary mode at its own wavevectors."]}, "run_times": {"this_property": ["r²SCAN finite-difference Γ-point phonons with their ground state (36 atoms, 280 k-points, spin-polarised): 73 min on 16 vCPUs (AMD EPYC)."]}}